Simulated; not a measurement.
{"fragment": "RuH2(PF3)3", "formula": "RuP3H2F9", "face": "CsCl-type RuSi(110)", "about": "Part of a network of reactions for the thermal atomic layer deposition of RuSi on itself. The slab was cut from the crystal at rev-vdW-DF2's lattice (a = 2.931 Å), and is 6.3 Å thick, with its lowest 50% of atoms held and Ru and Si outermost. In rev-vdW-DF2 it had the lowest surface energy of 8 endings of 5 low-index faces that aren't polar, each in its smallest cell, at chemical potentials midway between those of the film's equilibria with its two neighbouring solids. In rev-vdW-DF2's tests of this slab with Cl, CO and an adatom, a finer k-mesh than the energies' moved an energy of adsorption by up to 0.03 eV (1.5%), a wider cell (where the site was the same) by 0.02 eV (1.1%), and more held layers by 0.04 eV (2.2%), where the percentages are of those energies' mean size. The film is taken to be this form of the crystal, though it may grow in another, or be amorphous.", "method": "Plane-wave PAW DFT. rev-vdW-DF2 made the structures and vibrations, from starts that learned potentials proposed, and r²SCAN+rVV10, optB88-vdW and RPBE are single points on those structures. optB88-vdW is close kin to rev-vdW-DF2, so their agreement shows little, and RPBE has no dispersion, so it binds large fragments too weakly. A star marks what is adsorbed. Each fragment is alone in its cell on a clean face, where a film that grows is crowded and rough. Energies are electronic, with no zero-point energy unless they say so. The slab is Ru56Si56, with its lowest 56 atoms held, in a cell of 1.70 nm² by 25 Å, with a dipole correction. Its k-mesh is 2×2 shifted for structures and 3×3 for energies, which are extrapolated from a Gaussian smearing of 0.2 eV. Each energy had a search for lower electronic states. rev-vdW-DF2's also tested for a magnet, and the other methods have spin only where it found one. Free molecules and solids were relaxed in rev-vdW-DF2 too, in cells and meshes of their own, and each method has one cutoff for them and the slab. Atoms count as bonded within 1.22 times the sum of their covalent radii plus 0.1 Å, and hollows of different stacking aren't told apart. Wavenumbers are with the slab held still, so by the reduced mass the stretch of a bond to one of its atoms is too low, by up to about half where that atom is much the lighter.", "search": "The learned potential PET-MAD relaxed 112 starts, which were made by docking it at random sites. It then tried 96 changes to the lowest. Another learned potential relaxed 144 more starts. DFT relaxed 4 of the proposed structures.", "known_errors": ["Against 9 binding energies of H, O and small molecules on Ru, Rh and Ir, derived from measurements, the mean absolute error was 0.33 eV (29% of the mean size) in rev-vdW-DF2, 0.49 (43%) in r²SCAN+rVV10, 0.33 (29%) in optB88-vdW and 0.29 (25%) in RPBE. In rev-vdW-DF2, all of them were too strong. RPBE's error is mostly that of NH₃ and two alkanes, which it binds too weakly or not at all. In rev-vdW-DF2, 7 differences between them of over 0.2 eV (0.61 on average) were 25% off, and 100% had the right sign. So rev-vdW-DF2 missed our pass mark (0.2 eV and 25%, with differences under 50% off and 85% right in sign). Trends between faces are barely tested. No measured case had a halogen, a precursor or a large ligand, or was on Mo or a compound.", "In all 26 whole reactions that were checked against tabulated enthalpies (of metal halides, carbonyls and RuO₄), all four methods put the way from the gaseous precursor to the film too far uphill, by a mean 1.6 to 1.9 eV a molecule (47% to 57% of the mean size). Their spread doesn't show this error, and how it's shared among the steps is unknown.", "A random 75 early fragments were searched again, about three times as hard and from another seed. In rev-vdW-DF2 that found a state over 0.1 eV lower (3% of a mean formation energy) in 6 of them, by at most 0.8 eV. The larger ones among them had had about 50 to 65 starts on PET-MAD, where later ones have 112."], "first_starts_that_became_something_else_on_PET-MAD": {"RuH2(PF2)(PF3)2* + F*": 31, "RuH2(PF2)2(PF3)* + 2 F*": 13, "RuH(PF2)(PF3)2* + F* + H*": 4, "Ru(PF2)(H2)F(PF3)2*": 4, "others": 19}, "formation_energy_eV": {"reaction": "Ru(solid) + 9 HF(g) + 3 PH3(g) → RuH2(PF3)3* + 8 H2(g)", "rev-vdW-DF2": -7.79, "r²SCAN+rVV10": -8.86, "optB88-vdW": -8.27, "RPBE": -5.01, "range": "3.85 eV, 51% of their mean size (1.07 eV without RPBE)", "signs": "agree"}, "in_rev-vdW-DF2": {"bonded": "Ru to 2 Ru and 1 Si; H to 1 Ru (×2)", "bonds_to_the_slab_Å": {"Ru1–Si(s)": [2.49], "Ru1–Ru(s)": [3.01, 3.01], "H14–Ru(s)": [1.78], "H15–Ru(s)": [1.78]}, "own_bonds_Å": {"Ru1–P3": 2.21, "F2–P3": 1.58, "P3–F4": 1.58, "P3–F5": 1.58, "Ru1–P7": 2.25, "F6–P7": 1.58, "P7–F8": 1.58, "P7–F9": 1.58, "Ru1–P11": 2.21, "F10–P11": 1.58, "P11–F12": 1.58, "P11–F13": 1.58, "Ru1–H14": 1.82, "Ru1–H15": 1.82}, "bader_charge_e": -0.37, "bader_charges_e": {"Ru1": 0.06, "F2": -0.81, "P3": 2.39, "F4": -0.8, "F5": -0.79, "F6": -0.79, "P7": 2.4, "F8": -0.8, "F9": -0.79, "F10": -0.8, "P11": 2.39, "F12": -0.81, "F13": -0.79}, "work_function_eV": {"clean": 5.13, "with_it": 5.19}, "d_band_centre_of_the_bonded_atoms_when_clean_eV": -1.32, "largest_move_of_a_slab_atom_Å": 0.2, "wavenumbers_cm-1": "15 21 34 34 41 45 60 63 69 79 83 117 183 194 200 204 206 214 273 283 306 345 346 349 362 368 380 477 484 502 524 539 794 795 811 815 824 828 837 838 866 1146 1150 1312 1338", "poses_and_their_eV_above_it_on_the_structures_mesh": [["Ru to 2 Ru and 1 Si; H to 1 Ru (×2)", 0.0], ["Ru to 1 Ru and 2 Si; H to 1 Ru; H to 1 Si", 0.3]], "structure_Å": "Ru1 0.00 0.00 2.37; F2 2.96 -1.26 3.14; P3 1.97 -0.05 3.37; F4 3.00 1.13 3.17; F5 1.98 -0.08 4.94; F6 -2.18 0.86 4.73; P7 -1.02 1.40 3.79; F8 -1.80 2.65 3.21; F9 -0.19 2.17 4.90; F10 -2.04 -2.47 3.17; P11 -0.60 -1.88 3.37; F12 0.23 -3.21 3.15; F13 -0.58 -1.89 4.95; H14 -1.69 0.07 1.69; H15 0.50 1.62 1.69; Si(s) 0.70 -0.99 0.19; Ru(s) -1.74 -0.04 -0.09; Ru(s) 0.61 1.63 -0.09"}, "run_times": ["a search for a fragment's poses with the learned potential PET-MAD (127 atoms): 1,664 s on 16 vCPUs (Intel Xeon).", "relaxations with a learned potential, and not DFT (127 atoms): 16 s on one shared H100.", "rev-vdW-DF2 relaxation of a slab, 5 runs (112 to 127 atoms): 51 to 364 s each on 16 vCPUs (AMD EPYC).", "rev-vdW-DF2 single point on a slab, with a search for lower electronic states, 3 runs (112 to 127 atoms): 32 to 845 s each on 16 vCPUs (AMD EPYC, Intel Xeon).", "r²SCAN+rVV10 single point on a slab, with a search for lower electronic states, 2 runs (112 to 127 atoms): 232 to 269 s each on 16 vCPUs (AMD EPYC).", "optB88-vdW single point on a slab, with a search for lower electronic states, 2 runs (112 to 127 atoms): 64 to 82 s each on 16 vCPUs (AMD EPYC).", "RPBE single point on a slab, with a search for lower electronic states, 2 runs (112 to 127 atoms): 51 to 74 s each on 16 vCPUs (AMD EPYC).", "rev-vdW-DF2 force constants of an adsorbate by finite differences in the DFT code, 3 runs (127 atoms): 1,080 to 1,669 s each on 16 vCPUs (Intel Xeon)."]}